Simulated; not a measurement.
{"material": "amorphous Si₀.₉Y₀.₁O₁.₉₅ on monolayer WS₂", "family": "amorphous insulators on monolayer channels", "design": {"channel": "WS2", "host": "Si", "guest": "Y", "share": 0.1, "nitrogen": 0}, "what": "one periodic stack of amorphous Si₀.₉Y₀.₁O₁.₉₅ and monolayer WS₂, with two interfaces", "formula": "W12Y4H8O86S24Si38", "method": "A stack is periodic, with one perfect trigonal prismatic sheet of 12 formula units between the two faces of a film of the insulator. The film was melted and quenched alone by the learned potential PET-MAD, with every mass set to 25 u, and four hydrogens on each face, which extra anions balance (two H₂O in an oxide). Restraints kept it within 21 Å, the anions apart, and each hydrogen on an anion near its face. That potential, with D3's dispersion, laid the sheet on the film and set the stack's height. Then r²SCAN+rVV10 relaxed its atoms for up to about eight steps at Γ, and r²SCAN at one other k-point lined up the sheet and the film's middle by the potentials at their atoms. The insulator's edges are medians over 6 cells of the glass alone, which PET-MAD quenched and r²SCAN relaxed. They are from PBE0 with 1/ε∞ of exact exchange, in one snapshot of PET-MAD's zero-point and 300 K vibrations. The sheet is cut from the 2H crystal, as r²SCAN+rVV10 relaxes that. Its edges are the free sheet's in HSE06, each moved as spin–orbit coupling moves r²SCAN's. The code is our DFT code, but for the crystal, the spin–orbit shifts and the glass's ε∞, which are VASP's.", "check_against_measurements": {"summary": "This method failed its check, against 20 barriers for holes by photoemission on MoS₂ and WS₂ of one or more layers. A change of insulator was 1.31 eV off (root mean square), where 0.5 was allowed and predicting no change gives 1.28. The values were 1.0 eV off, and the worst, one each of TiO₂ and ZnO, 2.5 eV. Three changes of channel on silica were 0.95 eV off, against 0.57. Six conduction edges by internal photoemission were from 0.4 eV too low to 1.4 eV too high. These figures are from before hydrogen was tethered to the anions in the melt. The channel's gap, which the barrier for electrons subtracts, is unchecked, as are the density, the permittivity and the bonds.", "properties": {}}, "caveats": ["The barriers rest on the dipoles of the film's faces, which the potential and the assumed amount of hydrogen set, and the standard errors leave that out. The potential feels no long-range field, and nothing keeps a film unpolarised. So a stack's barriers are for the film's middle, between faces whose own can differ by 2 eV. An insulator that is grown on a sheet may meet it quite differently, and its screening of the sheet's gap isn't included.", "A stack has a gap if r²SCAN gives it over 0.3 eV at its one k-point. The others are averaged in, and the mean is unsound if they are the majority.", "By our own rule, a cell is partly crystallised if its cations' strongest Bragg peak is over half a perfect crystal's. Glassy ones have 0.15 to 0.4 of it, and some lie between.", "The hybrid's gaps of these glasses can miss those of real films by about 2 eV either way. Silica's is 9.9 eV against a measured 8.9 (Afanas'ev and Stesmans, 2000).", "The quick quench leaves defects in some films, such as molecules of water, or silicon with under four anions."], "against_photoemission": "This very pair wasn't compared. In the check's SiO₂ on monolayer WS₂, the barrier for holes is 0.97 eV above one group's measured value. In the check's SiO₂ on multilayer WS₂, the insulator's conduction edge over the channel's valence edge is 0.59 eV above one group's measured value, and the barrier for holes is 0.85 eV above one group's measured value. This design may miss by another amount.", "this_stack": {"electron_barrier_ev": 2.906, "hole_barrier_ev": 3.861, "r2scan_gap_at_one_k_point_ev": 2.469}, "mean_of_all_stacks": {"electron_barrier_ev": 2.53, "hole_barrier_ev": 4.235, "percent_with_a_gap": 100.0}, "partly_crystallised": false, "strongest_bragg_peak_of_the_cations": 0.231, "closest_pair_across_without_hydrogen": {"atoms": "S–O", "angstrom": 3.02}, "hydrogens_on_no_anion": 0, "oxygens_with_two_or_more_hydrogens": 0, "silicons_with_under_four_anions": 0, "quench_ps": 13.8, "structure_from_learned_potential": {"lattice_angstrom": [[10.97, 0.0, 0.0], [-5.485, 9.5, 0.0], [0.0, 0.0, 27.232]], "sites_fractional": [["W", 0.1879, 0.6722, 0.0565], ["S", 0.8547, 0.3384, 0.9989], ["S", 0.8545, 0.3396, 0.1137], ["W", 0.3557, 0.0054, 0.0571], ["S", 0.0219, 0.6723, 0.9986], ["S", 0.021, 0.6723, 0.1136], ["W", 0.1886, 0.1738, 0.0572], ["S", 0.8547, 0.8392, 0.9985], ["S", 0.8548, 0.8392, 0.1127], ["W", 0.3549, 0.5059, 0.0567], ["S", 0.0224, 0.1728, 0.9993], ["S", 0.0206, 0.172, 0.114], ["W", 0.5215, 0.8389, 0.0561], ["S", 0.1882, 0.5055, 0.9992], ["S", 0.1881, 0.5064, 0.114], ["W", 0.5221, 0.3394, 0.0569], ["S", 0.1893, 0.0072, 0.0006], ["S", 0.1876, 0.0053, 0.1139], ["W", 0.6884, 0.6723, 0.0559], ["S", 0.3556, 0.3392, 0.9999], ["S", 0.3557, 0.3402, 0.1144], ["W", 0.8545, 0.0055, 0.0561], ["S", 0.521, 0.6718, 0.9988], ["S", 0.5229, 0.6732, 0.1134], ["W", 0.6879, 0.1721, 0.0565], ["S", 0.3541, 0.8392, 0.999], ["S", 0.3553, 0.8383, 0.1136], ["W", 0.8547, 0.5058, 0.056], ["S", 0.5207, 0.1723, 0.9995], ["S", 0.5217, 0.1727, 0.1142], ["W", 0.0205, 0.8378, 0.0562], ["S", 0.6872, 0.5049, 0.9987], ["S", 0.6893, 0.5071, 0.1135], ["W", 0.0214, 0.3392, 0.0566], ["S", 0.6881, 0.006, 0.9988], ["S", 0.6882, 0.0051, 0.1136], ["O", 0.6304, 0.2548, 0.5776], ["Si", 0.6693, 0.3024, 0.3415], ["O", 0.2824, 0.7994, 0.652], ["O", 0.2592, 0.1353, 0.439], ["O", 0.9451, 0.6396, 0.768], ["O", 0.7911, 0.501, 0.8429], ["O", 0.2115, 0.2808, 0.8917], ["Y", 0.531, 0.5979, 0.5135], ["Si", 0.1814, 0.846, 0.2666], ["Si", 0.9437, 0.9675, 0.8196], ["O", 0.7567, 0.1945, 0.8414], ["Si", 0.9637, 0.8487, 0.5456], ["Si", 0.7836, 0.3014, 0.7231], ["O", 0.9762, 0.2114, 0.3174], ["O", 0.2422, 0.7899, 0.5554], ["Y", 0.7151, 0.8666, 0.6174], ["O", 0.3294, 0.7126, 0.4831], ["O", 0.48, 0.5007, 0.3029], ["O", 0.3171, 0.3962, 0.6345], ["O", 0.9465, 0.9122, 0.8766], ["Si", 0.4615, 0.6415, 0.2883], ["O", 0.813, 0.7465, 0.6514], ["O", 0.6558, 0.4026, 0.3011], ["O", 0.8494, 0.844, 0.7842], ["Si", 0.6505, 0.529, 0.2747], ["Si", 0.8836, 0.8181, 0.2667], ["O", 0.2941, 0.369, 0.3868], ["Si", 0.2571, 0.074, 0.5573], ["O", 0.9421, 0.4333, 0.7162], ["O", 0.6976, 0.3433, 0.7612], ["O", 0.4852, 0.9807, 0.5935], ["O", 0.6353, 0.84, 0.5369], ["O", 0.678, 0.8464, 0.7056], ["O", 0.5731, 0.4941, 0.3851], ["O", 0.4478, 0.8546, 0.7299], ["O", 0.6126, 0.0662, 0.5082], ["O", 0.2979, 0.9887, 0.3742], ["Si", 0.7491, 0.3446, 0.6169], ["O", 0.9211, 0.9511, 0.3009], ["Si", 0.8486, 0.1933, 0.351], ["O", 0.1807, 0.6662, 0.7338], ["Si", 0.4755, 0.5184, 0.761], ["Si", 0.3802, 0.0931, 0.3299], ["O", 0.0604, 0.6754, 0.4811], ["O", 0.9712, 0.7289, 0.5805], ["Si", 0.7821, 0.1065, 0.7992], ["Si", 0.3146, 0.8876, 0.6026], ["Si", 0.6697, 0.4728, 0.4266], ["O", 0.3048, 0.6066, 0.3025], ["Si", 0.0423, 0.1105, 0.3121], ["O", 0.8009, 0.0989, 0.5706], ["O", 0.3255, 0.4704, 0.5411], ["O", 0.5328, 0.8608, 0.41], ["O", 0.7188, 0.0335, 0.346], ["O", 0.9389, 0.2995, 0.5059], ["Si", 0.0172, 0.6004, 0.7218], ["O", 0.2893, 0.9142, 0.4642], ["O", 0.8767, 0.763, 0.4967], ["O", 0.0937, 0.2341, 0.4517], ["Si", 0.3185, 0.7353, 0.6984], ["O", 0.8049, 0.8221, 0.217], ["O", 0.5176, 0.2928, 0.8369], ["O", 0.0998, 0.1075, 0.3668], ["Si", 0.2455, 0.3495, 0.5797], ["O", 0.1581, 0.179, 0.269], ["O", 0.3366, 0.3902, 0.7806], ["Y", 0.2998, 0.2333, 0.8361], ["O", 0.0498, 0.7437, 0.8554], ["O", 0.6214, 0.5349, 0.2191], ["O", 0.4298, 0.8721, 0.3257], ["Si", 0.9325, 0.2646, 0.5643], ["O", 0.3504, 0.6155, 0.6809], ["O", 0.5109, 0.6781, 0.7746], ["Si", 0.2254, 0.771, 0.4964], ["O", 0.5805, 0.763, 0.3234], ["O", 0.6658, 0.3353, 0.3995], ["O", 0.2734, 0.6706, 0.3911], ["O", 0.1148, 0.0055, 0.8127], ["O", 0.5187, 0.5276, 0.7019], ["O", 0.6205, 0.5224, 0.7824], ["O", 0.8974, 0.9228, 0.5758], ["O", 0.2904, 0.0126, 0.2808], ["Si", 0.2847, 0.7208, 0.335], ["O", 0.6503, 0.9484, 0.795], ["Si", 0.9549, 0.7208, 0.454], ["O", 0.8965, 0.366, 0.5969], ["O", 0.4016, 0.1083, 0.5298], ["O", 0.7095, 0.2636, 0.6699], ["Si", 0.4318, 0.4002, 0.3557], ["O", 0.2392, 0.8051, 0.2181], ["Si", 0.0881, 0.9043, 0.8634], ["O", 0.5437, 0.6468, 0.6125], ["Si", 0.4018, 0.711, 0.4314], ["O", 0.1609, 0.7414, 0.3125], ["O", 0.8282, 0.0417, 0.4761], ["O", 0.2558, 0.9963, 0.6088], ["Si", 0.9523, 0.5975, 0.826], ["O", 0.8347, 0.5985, 0.4212], ["O", 0.2568, 0.2141, 0.566], ["O", 0.6126, 0.4688, 0.4803], ["O", 0.4674, 0.6152, 0.4424], ["Si", 0.9361, 0.2039, 0.4597], ["O", 0.9851, 0.6715, 0.676], ["O", 0.7645, 0.4979, 0.6243], ["Si", 0.5361, 0.1052, 0.551], ["O", 0.8006, 0.1746, 0.7449], ["Si", 0.7148, 0.0008, 0.5199], ["O", 0.9255, 0.1028, 0.8141], ["O", 0.7809, 0.673, 0.2962], ["O", 0.8852, 0.2334, 0.4082], ["O", 0.2362, 0.0018, 0.8909], ["O", 0.0314, 0.8262, 0.2521], ["O", 0.0773, 0.2883, 0.5858], ["Si", 0.5767, 0.8365, 0.7505], ["O", 0.0548, 0.8603, 0.4214], ["Si", 0.2217, 0.975, 0.426], ["O", 0.0203, 0.4965, 0.8308], ["Si", 0.435, 0.5479, 0.6534], ["O", 0.4807, 0.6617, 0.2301], ["O", 0.5452, 0.1428, 0.3291], ["Si", 0.6521, 0.4032, 0.8085], ["O", 0.121, 0.9611, 0.5263], ["Si", 0.1878, 0.2146, 0.411], ["Si", 0.5732, 0.8907, 0.3524], ["Y", 0.7642, 0.7018, 0.7275], ["O", 0.8134, 0.307, 0.3286], ["Si", 0.8854, 0.662, 0.6295], ["O", 0.3882, 0.2448, 0.3357], ["H", 0.3137, 0.7834, 0.2209], ["H", 0.5306, 0.6124, 0.2167], ["H", 0.738, 0.7255, 0.2067], ["H", 0.214, 0.1358, 0.2618], ["H", 0.8406, 0.2764, 0.8533], ["H", 0.238, 0.0068, 0.9269], ["H", 0.1189, 0.532, 0.8249], ["H", 0.1676, 0.296, 0.9196]]}, "structure_after_r2scan": {"lattice_angstrom": [[10.97, 0.0, 0.0], [-5.485, 9.5, 0.0], [0.0, 0.0, 27.232]], "sites_fractional": [["W", 0.25, 0.6602, 0.059], ["S", 0.9167, 0.3262, 0.0012], ["S", 0.9165, 0.327, 0.1165], ["W", 0.4181, 0.9936, 0.0594], ["S", 0.0835, 0.6598, 0.0011], ["S", 0.0823, 0.659, 0.1164], ["W", 0.2502, 0.1613, 0.0593], ["S", 0.917, 0.8266, 0.0012], ["S", 0.9178, 0.8262, 0.1163], ["W", 0.4168, 0.4932, 0.0591], ["S", 0.0828, 0.1592, 0.0016], ["S", 0.0829, 0.1599, 0.117], ["W", 0.5836, 0.827, 0.0588], ["S", 0.2499, 0.4933, 0.0016], ["S", 0.25, 0.4934, 0.1167], ["W", 0.5833, 0.327, 0.0592], ["S", 0.2513, 0.994, 0.0026], ["S", 0.2499, 0.9934, 0.1166], ["W", 0.7504, 0.6599, 0.0588], ["S", 0.4169, 0.3268, 0.0015], ["S", 0.4168, 0.3273, 0.1171], ["W", 0.9167, 0.993, 0.0591], ["S", 0.5833, 0.6598, 0.0012], ["S", 0.5839, 0.6608, 0.1161], ["W", 0.7501, 0.16, 0.059], ["S", 0.4168, 0.827, 0.0014], ["S", 0.4173, 0.8263, 0.1168], ["W", 0.9163, 0.4932, 0.0586], ["S", 0.5836, 0.1604, 0.0015], ["S", 0.5841, 0.1606, 0.117], ["W", 0.083, 0.8257, 0.0589], ["S", 0.7493, 0.4928, 0.0011], ["S", 0.7506, 0.4938, 0.1166], ["W", 0.0831, 0.3263, 0.0591], ["S", 0.7506, 0.9936, 0.0012], ["S", 0.75, 0.9934, 0.1166], ["O", 0.5995, 0.2663, 0.5802], ["Si", 0.6513, 0.2993, 0.3384], ["O", 0.2676, 0.808, 0.6518], ["O", 0.2415, 0.1362, 0.4389], ["O", 0.9366, 0.6507, 0.7629], ["O", 0.7865, 0.5118, 0.839], ["O", 0.2194, 0.3099, 0.8937], ["Y", 0.5296, 0.6028, 0.5123], ["Si", 0.1639, 0.8408, 0.2662], ["Si", 0.9243, 0.9779, 0.8226], ["O", 0.7169, 0.1938, 0.8404], ["Si", 0.9372, 0.8416, 0.5425], ["Si", 0.7648, 0.3028, 0.7228], ["O", 0.9544, 0.2034, 0.3147], ["O", 0.2194, 0.7875, 0.5556], ["Y", 0.7011, 0.8689, 0.6175], ["O", 0.3055, 0.7076, 0.4833], ["O", 0.4624, 0.4984, 0.3016], ["O", 0.3069, 0.3995, 0.6321], ["O", 0.9288, 0.9175, 0.8783], ["Si", 0.4478, 0.6427, 0.2894], ["O", 0.8139, 0.7601, 0.6545], ["O", 0.6362, 0.399, 0.2985], ["O", 0.8345, 0.8562, 0.7857], ["Si", 0.6292, 0.5235, 0.2714], ["Si", 0.8677, 0.814, 0.2645], ["O", 0.277, 0.3688, 0.3862], ["Si", 0.2225, 0.0716, 0.5572], ["O", 0.9235, 0.4326, 0.7156], ["O", 0.6792, 0.3496, 0.7589], ["O", 0.4592, 0.9916, 0.5927], ["O", 0.6153, 0.8562, 0.5395], ["O", 0.6628, 0.8535, 0.7049], ["O", 0.5556, 0.4927, 0.3837], ["O", 0.4294, 0.8565, 0.729], ["O", 0.5955, 0.0855, 0.5108], ["O", 0.2861, 0.9899, 0.3753], ["Si", 0.7256, 0.3508, 0.6178], ["O", 0.9082, 0.9439, 0.3009], ["Si", 0.831, 0.1916, 0.3491], ["O", 0.1677, 0.6572, 0.7305], ["Si", 0.4618, 0.5198, 0.7597], ["Si", 0.362, 0.0907, 0.3295], ["O", 0.0401, 0.6761, 0.4801], ["O", 0.938, 0.7187, 0.5771], ["Si", 0.7543, 0.1073, 0.8011], ["Si", 0.2904, 0.8904, 0.6018], ["Si", 0.6557, 0.4717, 0.4235], ["O", 0.2892, 0.6039, 0.3024], ["Si", 0.0244, 0.1056, 0.3112], ["O", 0.7949, 0.1169, 0.5698], ["O", 0.3259, 0.461, 0.538], ["O", 0.5114, 0.8631, 0.4119], ["O", 0.7001, 0.0317, 0.3476], ["O", 0.9251, 0.3123, 0.5029], ["Si", 0.0052, 0.6005, 0.7182], ["O", 0.2724, 0.9165, 0.4659], ["O", 0.8519, 0.7593, 0.4929], ["O", 0.0736, 0.2315, 0.4517], ["Si", 0.3054, 0.7376, 0.6955], ["O", 0.7948, 0.8299, 0.2152], ["O", 0.5102, 0.3045, 0.8379], ["O", 0.0815, 0.1076, 0.3665], ["Si", 0.2287, 0.3536, 0.5782], ["O", 0.1407, 0.1753, 0.2684], ["O", 0.3244, 0.3909, 0.7796], ["Y", 0.293, 0.2445, 0.8387], ["O", 0.0382, 0.7587, 0.8512], ["O", 0.5973, 0.5261, 0.216], ["O", 0.4123, 0.869, 0.326], ["Si", 0.9194, 0.2853, 0.5619], ["O", 0.3496, 0.6304, 0.674], ["O", 0.4952, 0.6798, 0.7721], ["Si", 0.2049, 0.7699, 0.4964], ["O", 0.5614, 0.7582, 0.3276], ["O", 0.6495, 0.3335, 0.3965], ["O", 0.2565, 0.6669, 0.3912], ["O", 0.0967, 0.0224, 0.8149], ["O", 0.5051, 0.5298, 0.7006], ["O", 0.6086, 0.5303, 0.7819], ["O", 0.8726, 0.9174, 0.5726], ["O", 0.2673, 0.0075, 0.2818], ["Si", 0.2673, 0.7168, 0.3349], ["O", 0.6269, 0.9472, 0.7952], ["Si", 0.9363, 0.7202, 0.4511], ["O", 0.8703, 0.3796, 0.5927], ["O", 0.3736, 0.122, 0.5314], ["O", 0.6938, 0.2615, 0.6689], ["Si", 0.4138, 0.3982, 0.3544], ["O", 0.2294, 0.805, 0.2189], ["Si", 0.0728, 0.9158, 0.8637], ["O", 0.5425, 0.6458, 0.6102], ["Si", 0.3833, 0.7102, 0.4323], ["O", 0.143, 0.7375, 0.3128], ["O", 0.803, 0.0513, 0.4758], ["O", 0.2221, 0.9911, 0.6079], ["Si", 0.9466, 0.6114, 0.8217], ["O", 0.8202, 0.5985, 0.4171], ["O", 0.1945, 0.1951, 0.5689], ["O", 0.6033, 0.4692, 0.4779], ["O", 0.4556, 0.62, 0.4433], ["Si", 0.9184, 0.2101, 0.4582], ["O", 0.9849, 0.6683, 0.6692], ["O", 0.7408, 0.5024, 0.6301], ["Si", 0.5097, 0.1187, 0.5518], ["O", 0.7769, 0.175, 0.7467], ["Si", 0.6961, 0.0167, 0.5216], ["O", 0.8967, 0.108, 0.8197], ["O", 0.7587, 0.6686, 0.2926], ["O", 0.8738, 0.2401, 0.4055], ["O", 0.2212, 0.0128, 0.8907], ["O", 0.0128, 0.8157, 0.2503], ["O", 0.0711, 0.3319, 0.5842], ["Si", 0.5586, 0.8395, 0.7495], ["O", 0.0398, 0.8617, 0.4202], ["Si", 0.2066, 0.9766, 0.4263], ["O", 0.0234, 0.5191, 0.8255], ["Si", 0.4281, 0.5508, 0.6507], ["O", 0.4766, 0.6742, 0.2321], ["O", 0.5266, 0.1399, 0.3265], ["Si", 0.6422, 0.4118, 0.8076], ["O", 0.0953, 0.9539, 0.524], ["Si", 0.1693, 0.2146, 0.4106], ["Si", 0.5543, 0.8891, 0.3542], ["Y", 0.7503, 0.7137, 0.7293], ["O", 0.795, 0.3032, 0.3252], ["Si", 0.8708, 0.6644, 0.63], ["O", 0.37, 0.2426, 0.3352], ["H", 0.3153, 0.8017, 0.221], ["H", 0.5162, 0.6176, 0.2169], ["H", 0.727, 0.7381, 0.202], ["H", 0.1953, 0.1311, 0.2606], ["H", 0.778, 0.2353, 0.8681], ["H", 0.2406, 0.0033, 0.9253], ["H", 0.1225, 0.5606, 0.8192], ["H", 0.2068, 0.3546, 0.9218]]}, "definitions": "The barrier for holes is the channel's valence edge less the insulator's, and that for electrons is the insulator's conduction edge less the channel's. By our own rule, the glass's valence edge passes over one filled level for every 20 anions, which in oxides usually puts it 0.2 to 0.7 eV under the highest, and with nitrogen can put it further. Its conduction edge passes over up to as many empty levels that are spread over fewer than ten atoms.", "run_times": ["r²SCAN and HSE06 on the channel in our DFT code, 2 runs (3 to 12 atoms): 22 to 28 s each on 16 vCPUs (AMD EPYC, Intel Xeon).", "melt, quench and vibrations of the glass with PET-MAD, 6 runs (115 atoms): 2,351 to 2,452 s each on 4 vCPUs (AMD EPYC).", "r²SCAN relaxation of the glass in our DFT code, 6 runs (115 atoms): 103 to 440 s each on 16 vCPUs (AMD EPYC).", "levels of the glass in our DFT code, once with HSE06 and twice with dielectric-dependent PBE0, 6 runs (115 atoms): 226 to 365 s each on 16 vCPUs (AMD EPYC).", "melt and quench of the film with PET-MAD, 16 runs (136 atoms): 874 to 1,687 s each on 4 vCPUs (AMD EPYC, Intel Xeon).", "relaxation of the sheet on the film with PET-MAD and D3, 16 runs (172 atoms): 528 to 1,140 s each on 4 vCPUs (AMD EPYC).", "r²SCAN+rVV10 relaxation of the stack in our DFT code, 16 runs (172 atoms): 67 to 149 s each on 16 vCPUs (AMD EPYC, Intel Xeon)."]}